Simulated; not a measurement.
{"formula": "C14H11CrNO2", "space_group": "P-1", "property": "electric field gradients and quadrupole couplings", "method": {"name": "r²SCAN+rVV10", "program": "dft", "known_error": "In our tests on 74 crystals, 83 quadrupole couplings of various elements lay typically 10% from the measured ones, and within 25% four times in five, though small ones can be far off."}, "notes": ["The gradients are for atoms at rest. Vzz is the tensor's principal value of largest size. A coupling is the size of eQVzz/h, for the isotope's tabulated quadrupole moment Q (Stone, IAEA, INDC(NDS)-0833, 2021). A site's number counts its element's sites in the structure's order.", "Our tests had no ²H, and no ¹⁴N in a molecule. Where water or a CH₃, NH₃ or NH₄ group turns, a measured coupling is an average, and can be far smaller."], "caution": "Some of these results are doubtful; see the notes after them.", "structure": {"cell": {"a": 7.48, "b": 8.264, "c": 9.599, "alpha": 90.41, "beta": 111.61, "gamma": 92.77}, "sites": [["N", "2i", 0.0955, 0.0042, 0.2699], ["H", "2i", 0.0181, 0.4031, 0.2436], ["H", "2i", 0.2646, 0.8002, 0.7424], ["H", "2i", 0.2545, 0.0531, 0.5932], ["H", "2i", 0.2696, 0.8154, 0.9266], ["H", "2i", 0.2822, 0.3561, 0.5924], ["H", "2i", 0.2968, 0.077, 0.0542], ["H", "2i", 0.3162, 0.3808, 0.0482], ["H", "2i", 0.323, 0.5186, 0.821], ["H", "2i", 0.3599, 0.9029, 0.3397], ["H", "2i", 0.3784, 0.423, 0.3423], ["H", "2i", 0.4493, 0.8354, 0.6082], ["Cr", "2i", 0.0579, 0.2193, 0.7651], ["C", "2i", 0.0024, 0.1442, 0.2428], ["C", "2i", 0.0898, 0.6921, 0.1446], ["C", "2i", 0.1001, 0.2952, 0.2674], ["C", "2i", 0.0988, 0.6925, 0.4047], ["C", "2i", 0.2144, 0.8703, 0.8165], ["C", "2i", 0.2801, 0.1233, 0.6952], ["C", "2i", 0.2809, 0.0455, 0.8261], ["C", "2i", 0.2895, 0.0165, 0.3214], ["C", "2i", 0.2941, 0.2951, 0.6945], ["C", "2i", 0.2996, 0.3061, 0.3219], ["C", "2i", 0.3024, 0.1375, 0.9561], ["C", "2i", 0.3134, 0.3093, 0.9526], ["C", "2i", 0.3174, 0.3877, 0.8241], ["C", "2i", 0.3954, 0.1629, 0.3493], ["O", "2i", 0.1883, 0.632, 0.0908], ["O", "2i", 0.1966, 0.6282, 0.5127]], "relaxed_in": "r²SCAN+rVV10", "starting_structure": "a measured one from the Crystallography Open Database"}, "values": {"sites": {"N": {"Vzz_1e21_V_per_m2": -5.88, "asymmetry": 0.16, "Vzz_axis": "at 57° to its shortest bond (to C)", "isotope": "14N", "quadrupole_coupling_size_MHz": 2.91, "highest_NQR_line_MHz": 2.3}, "H1": {"Vzz_1e21_V_per_m2": 2.77, "asymmetry": 0.07, "isotope": "2H", "quadrupole_coupling_size_MHz": 0.192, "highest_NQR_line_MHz": 0.147}, "H2": {"Vzz_1e21_V_per_m2": 2.71, "asymmetry": 0.04, "isotope": "2H", "quadrupole_coupling_size_MHz": 0.187, "highest_NQR_line_MHz": 0.142}, "H3": {"Vzz_1e21_V_per_m2": 2.9, "asymmetry": 0.09, "isotope": "2H", "quadrupole_coupling_size_MHz": 0.201, "highest_NQR_line_MHz": 0.155}, "H4": {"Vzz_1e21_V_per_m2": 2.66, "asymmetry": 0.03, "isotope": "2H", "quadrupole_coupling_size_MHz": 0.184, "highest_NQR_line_MHz": 0.139}, "H5": {"Vzz_1e21_V_per_m2": 2.86, "asymmetry": 0.05, "isotope": "2H", "quadrupole_coupling_size_MHz": 0.198, "highest_NQR_line_MHz": 0.15}, "H6": {"Vzz_1e21_V_per_m2": 2.9, "asymmetry": 0.09, "isotope": "2H", "quadrupole_coupling_size_MHz": 0.201, "highest_NQR_line_MHz": 0.155}, "H7": {"Vzz_1e21_V_per_m2": 2.86, "asymmetry": 0.05, "isotope": "2H", "quadrupole_coupling_size_MHz": 0.197, "highest_NQR_line_MHz": 0.15}, "H8": {"Vzz_1e21_V_per_m2": 2.93, "asymmetry": 0.05, "isotope": "2H", "quadrupole_coupling_size_MHz": 0.203, "highest_NQR_line_MHz": 0.155}, "H9": {"Vzz_1e21_V_per_m2": 2.83, "asymmetry": 0.07, "isotope": "2H", "quadrupole_coupling_size_MHz": 0.196, "highest_NQR_line_MHz": 0.15}, "H10": {"Vzz_1e21_V_per_m2": 2.86, "asymmetry": 0.04, "isotope": "2H", "quadrupole_coupling_size_MHz": 0.198, "highest_NQR_line_MHz": 0.15}, "H11": {"Vzz_1e21_V_per_m2": 2.92, "asymmetry": 0.04, "isotope": "2H", "quadrupole_coupling_size_MHz": 0.202, "highest_NQR_line_MHz": 0.153}, "Cr": {"Vzz_1e21_V_per_m2": 5.57, "asymmetry": 0.26, "isotope": "53Cr", "quadrupole_coupling_size_MHz": 20.2, "highest_NQR_line_MHz": 10.2}, "C1": {"Vzz_1e21_V_per_m2": -2.49, "asymmetry": 0.99}, "C2": {"Vzz_1e21_V_per_m2": -6.01, "asymmetry": 0.17}, "C3": {"Vzz_1e21_V_per_m2": 2.97, "asymmetry": 0.12}, "C4": {"Vzz_1e21_V_per_m2": -5.87, "asymmetry": 0.2}, "C5": {"Vzz_1e21_V_per_m2": 0.97, "asymmetry": 0.88}, "C6": {"Vzz_1e21_V_per_m2": 1.6, "asymmetry": 0.08}, "C7": {"Vzz_1e21_V_per_m2": 2.64, "asymmetry": 0.21}, "C8": {"Vzz_1e21_V_per_m2": -2.61, "asymmetry": 0.91}, "C9": {"Vzz_1e21_V_per_m2": 3.1, "asymmetry": 0.2}, "C10": {"Vzz_1e21_V_per_m2": 3.5, "asymmetry": 0.09}, "C11": {"Vzz_1e21_V_per_m2": 1.81, "asymmetry": 0.09}, "C12": {"Vzz_1e21_V_per_m2": 2.98, "asymmetry": 0.2}, "C13": {"Vzz_1e21_V_per_m2": 2.55, "asymmetry": 0.02}, "C14": {"Vzz_1e21_V_per_m2": 2.92, "asymmetry": 0.06}, "O1": {"Vzz_1e21_V_per_m2": 0.94, "asymmetry": 0.63, "isotope": "17O", "quadrupole_coupling_size_MHz": 0.583, "highest_NQR_line_MHz": 0.164}, "O2": {"Vzz_1e21_V_per_m2": 1.43, "asymmetry": 0.7, "isotope": "17O", "quadrupole_coupling_size_MHz": 0.884, "highest_NQR_line_MHz": 0.246}}}, "ground_state": {"method": "r²SCAN+rVV10", "program": "dft", "energy_above_hull_meV_per_atom": 282, "magnetic_order": "none"}, "notes_on_the_results": {"notes": ["By Löwdin's projections, N's p orbital along the axis of Vzz holds 1.48 electrons, and the two across it 1.20 each on average. These counts move charge from anions to cations, so they compare only between sites with like neighbours, and to about 0.03 electron. In our tests such counts followed large changes of a gradient, but not always those of about 10%.", "Where the asymmetry is near 1, Vzz's sign and axis say little.", "The remaining notes are on the crystal's structure and ground state.", "In our tests on crystals of molecules, so narrow a gap in r²SCAN+rVV10 was typically 25 to 40% narrower than HSE06's."]}, "run_times": {"this_property": ["r²SCAN+rVV10 single point with electric field gradients (58 atoms, 72 k-points): 26 s on 16 vCPUs (AMD EPYC).", "r²SCAN+rVV10 single point (58 atoms, 72 k-points): 40 s on 16 vCPUs (AMD EPYC).", "Together these used 18 vCPU-minutes."]}}